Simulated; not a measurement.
{"subject": "ZnO with Mg on 6.25% of the Zn sites (2.6×10²¹ cm⁻³)", "series": ["Dopants on 6.25% of the Zn sites of ZnO (2.6×10²¹ cm⁻³)", "Mg on Zn in ZnO"], "host": {"name": "ZnO", "space_group": "P6_3mc", "conventional_vectors_ang": {"a": [3.235, 0.0, 0.0], "b": [-1.618, 2.802, 0.0], "c": [0.0, 0.0, 5.212]}, "about": "Its lattice was relaxed beforehand in our DFT code, with r²SCAN.", "conduction_edge_at": "Γ", "valence_edge_at": "Γ"}, "cell": {"about": "One neutral dopant in a periodic cell with the undoped lattice, so the dopants form an ordered array, all of them substitutional, with no pairs, clusters or compensating defects. It doesn't show whether so much can be dissolved, or how much of it would be active in a real sample. In particular, one neutral dopant can't form a negative DX centre by taking another's electron.", "formula": "Zn15O16Mg", "nearest_dopants_apart_ang": 6.5, "vectors_ang": [[6.471, 0.0, 0.0], [3.235, 5.604, 0.0], [0.0, 0.0, 10.423]]}, "structure": {"method": "r²SCAN in VASP 6.6.1 (our patched build), on a k-mesh of 4×4×4, shifted off Γ, with our own optimiser. PBEsol first relaxed 6 starts with no symmetry in a cell of 72 atoms: the dopant on its site, with its neighbours moved out or in, with a bond broken in either of two ways, and shaken. r²SCAN then relaxed the lowest few there, each with the symmetry that it nearly had, and the best once more with no symmetry and a bond stretched. The lowest, and up to three others that might be lower at this concentration, were then relaxed in this cell. A form with less symmetry is taken only if it's lower by about 0.03 eV. In r²SCAN, a dopant whose valence differs from the replaced atom's began with a moment, and unless one is given lost it, or was lower without it. A hybrid's own relaxation, which wasn't run, might trap a carrier that this leaves free.", "site": "Zn site, beside 4 O", "point_group": "3m", "keeps_the_site's_symmetry": true, "dopant's_move_ang": 0.01, "bonds_ang": ["O 1.956", "O 1.956", "O 1.956", "O 1.964"], "the_replaced_atom's_bonds_ang": ["O 1.971", "O 1.971", "O 1.971", "O 1.978"], "atoms_near_the_dopant_ang": ["Mg 0.000 0.000 0.000", "O -1.607 -0.928 -0.617", "O 0.000 1.856 -0.617", "O 1.607 -0.928 -0.617", "O 0.000 0.000 1.964", "Zn -1.623 -0.937 -2.596", "Zn 0.000 1.874 -2.596", "Zn 1.623 -0.937 -2.596", "Zn -1.612 -0.931 2.612", "Zn 0.000 1.862 2.612", "Zn 1.612 -0.931 2.612", "O 0.000 0.000 -3.215", "Zn -1.626 -2.797 -0.002", "Zn 3.235 -0.010 -0.002", "Zn 1.626 -2.797 -0.002"]}, "lattice_strain": {"method": "r²SCAN in VASP 6.6.1 (our patched build): the doped cell's stress, less the undoped cell's and corrected for the plane waves' cutoff and the forces left on its atoms, over the host's stiffness. This is the strain that would free the cell, to first order, averaged over the dopant's orientations. It includes the free carriers' own effect. The bands below are at the undoped lattice, and the gap's further change is the undoped host's under this strain, in r²SCAN.", "known_error": "Against measured lattices, for 17 dopants in Si, Ge, diamond, GaAs, GaSb and two oxides, the median error in the strain over the dopants' density was 0.25 Å³, or 9%, with every sign right, which passed our check. In those oxides, Nb's in SrTiO₃ was 1% too large, and Sn's in In₂O₃ 37% too small. It has no layered host.", "mean_linear_strain_percent": -0.024, "by_axis_percent": {"across c": 0.036, "along c": -0.146}, "linear_strain_over_the_dopants'_density_ang3": -0.09, "gap's_further_change_eV": 0.003}, "bands": {"method": "Each method is a self-consistent run in VASP 6.6.1 (our patched build) on the structure above, with a Gaussian smearing of 0.08 eV and no spin–orbit coupling. Our own script unfolds its orbitals by projecting them on the host's Bloch states. A doped cell's band edge is where most of the weight of the host's edge state has gone, so the dopant's own states may lie in the gap beyond it. Where the dopant splits degenerate states, an edge or valley is the mean of those that fold onto one k-point of the cell. Changes are from the same cell with no dopant, and an edge's own shift is against the mean potential at the cores of the host's atoms beyond the dopant's neighbours. A share on an atom is that of the weight within all the atoms' spheres. Carriers count as free where over half of their orbital (or 35%, if that gives a whole number of them) lies on the host's few states nearest the edge, or nearly all on its nearest dozen, and the edge itself holds some. Two filled orbitals that share one such state evenly count as one. The plane waves reach 430 eV, with the PAW files Mg_GW, O_GW and Zn_GW. The array folds host states near the conduction edge onto each other, and the dopant's self-consistent potential mixes them. The scattering potential is the root-mean-square matrix element between those that first become nearly level, about 1.05 eV from the edge and 0.60 Å⁻¹ apart, times the cell's volume. Where a second band is nearly level at the same wavevector, the mean includes the element with it too, which may be zero by symmetry. In the Born approximation the rate of scattering between them goes as its square. It isn't a mobility, and says nothing of scattering between other states. It's left out where the dopant mixes them strongly with further levels.", "known_error": "For 11 isovalent dopants in tetrahedral hosts and In₂O₃, HSE06's change of gap, with the lattice free, always had the measured sign, and a median error of 0.02 eV, or 18% (15 to 34% in the meta-GGAs). It missed our check on the differences between one host's dopants. In our tests on F in ZnO and Al in Si, a cutoff of 620 eV with finer grids moved the meta-GGAs' change of gap, Fermi level and mass by at most 1%. For Al in 54 atoms of Si, a finer k-mesh moved HSE06's by 3%, 1% and under 1%. The array's shape matters. For 147 dopants in two shapes of cell, scaled to one concentration, r²SCAN's change of gap differed by a median of 0.012 eV (28% of it), and for one in ten by over 0.04 eV, or more than its own size.", "HSE06, a screened hybrid": {"k_mesh": "3×3×3, through Γ", "spin": "It was run without spin.", "outcome": "It gives no free carriers.", "undoped_gap_eV": 2.514, "gap_change_eV": 0.131, "conduction_edge": {"shift_eV": 0.08, "weight_kept_percent": 99, "on_the_dopant_percent": 1.3}, "valence_edge": {"shift_eV": -0.051, "weight_kept_percent": 94, "on_the_dopant_percent": 0.1}, "gap_between_the_cell's_filled_and_empty_bands_at_the_k_points_run_eV": 2.645, "conduction_band_at_the_level_that_one_electron_for_each_dopant_would_reach": {"slope_over_the_undoped_band's": 1.0, "with_only_the_seven_nearest_put_down_to_the_array": 1.0, "with_the_array's_own_slowing": 0.99, "weight_kept_percent": 99, "on_the_dopant_percent": 0.8, "mostly_in_its_shell": "s", "on_the_replaced_atom_when_undoped_percent": 2.7}, "scattering_potential_for_electrons_eV_ang3": 23.0}, "r²SCAN, a meta-GGA": {"k_mesh": "6×6×6, shifted off Γ", "spin": "It was run without spin.", "outcome": "It gives no free carriers.", "undoped_gap_eV": 1.232, "gap_change_eV": 0.139, "conduction_edge": {"shift_eV": 0.087, "weight_kept_percent": 99, "on_the_dopant_percent": 1.2}, "valence_edge": {"shift_eV": -0.053, "weight_kept_percent": 94, "on_the_dopant_percent": 0.1}, "gap_between_the_cell's_filled_and_empty_bands_at_the_k_points_run_eV": 1.372, "conduction_band_at_the_level_that_one_electron_for_each_dopant_would_reach": {"slope_over_the_undoped_band's": 1.0, "with_only_the_seven_nearest_put_down_to_the_array": 1.0, "with_the_array's_own_slowing": 1.0, "weight_kept_percent": 99, "on_the_dopant_percent": 0.7, "mostly_in_its_shell": "s", "on_the_replaced_atom_when_undoped_percent": 2.6}, "scattering_potential_for_electrons_eV_ang3": 24.0}, "TASK, a meta-GGA made for band gaps": {"k_mesh": "6×6×6, shifted off Γ", "spin": "It was run without spin.", "outcome": "It gives no free carriers.", "undoped_gap_eV": 2.068, "gap_change_eV": 0.163, "conduction_edge": {"shift_eV": 0.109, "weight_kept_percent": 99, "on_the_dopant_percent": 0.9}, "valence_edge": {"shift_eV": -0.054, "weight_kept_percent": 93, "on_the_dopant_percent": 0.1}, "gap_between_the_cell's_filled_and_empty_bands_at_the_k_points_run_eV": 2.23, "conduction_band_at_the_level_that_one_electron_for_each_dopant_would_reach": {"slope_over_the_undoped_band's": 1.0, "with_only_the_seven_nearest_put_down_to_the_array": 1.0, "with_the_array's_own_slowing": 0.99, "weight_kept_percent": 99, "on_the_dopant_percent": 0.5, "mostly_in_its_shell": "s", "on_the_replaced_atom_when_undoped_percent": 2.7}, "scattering_potential_for_electrons_eV_ang3": 32.0}, "LAK, a meta-GGA made for gaps and bonding": {"k_mesh": "6×6×6, shifted off Γ", "spin": "It was run without spin.", "outcome": "It gives no free carriers.", "undoped_gap_eV": 1.464, "gap_change_eV": 0.134, "conduction_edge": {"shift_eV": 0.08, "weight_kept_percent": 99, "on_the_dopant_percent": 1.3}, "valence_edge": {"shift_eV": -0.054, "weight_kept_percent": 93, "on_the_dopant_percent": 0.1}, "gap_between_the_cell's_filled_and_empty_bands_at_the_k_points_run_eV": 1.598, "conduction_band_at_the_level_that_one_electron_for_each_dopant_would_reach": {"slope_over_the_undoped_band's": 1.0, "with_only_the_seven_nearest_put_down_to_the_array": 1.0, "with_the_array's_own_slowing": 1.0, "weight_kept_percent": 99, "on_the_dopant_percent": 0.7, "mostly_in_its_shell": "s", "on_the_replaced_atom_when_undoped_percent": 2.7}, "scattering_potential_for_electrons_eV_ang3": 24.0}, "agreement": "The methods agree on the number of free carriers. At the undoped lattice the gap widens in HSE06, r²SCAN, TASK and LAK."}, "repeat_in_a_second_code": {"method": "This case was drawn to be run in PBEsol in both VASP and Quantum ESPRESSO 7.5 (PseudoDojo's norm-conserving potentials, at 90 Ry), on the same structure and k-points. That tests the programs and potentials, and not the functional or our unfolding, since both take VASP's weights. Nor are these strains predictions, as the atoms aren't at rest in PBEsol.", "gap_change_eV": {"VASP": 0.134, "Quantum ESPRESSO": 0.132, "difference_percent": -1}, "conduction_band's_slope_over_the_undoped_one's": {"VASP": 1.002, "Quantum ESPRESSO": 1.002, "difference_percent": 0}, "scattering_potential_for_electrons_eV_ang3": {"VASP": 21, "Quantum ESPRESSO": 21, "difference_percent": 0}, "linear_strain_over_the_dopants'_density_ang3": {"VASP": 0.02, "Quantum ESPRESSO": 0.01}}, "run_times": ["PBEsol bands of the doped cell in Quantum ESPRESSO (32 atoms): 229 s on 32 vCPUs (AMD EPYC).", "PBEsol bands of the undoped cell in Quantum ESPRESSO (32 atoms): 283 s on 32 vCPUs (AMD EPYC)."]}